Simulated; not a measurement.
{"formula": "IrAsS", "space_group": "P2_13", "property": "Seebeck coefficient against doping and temperature", "of": {"carriers": "electrons"}, "method": {"name": "Boltzmann equation at a constant relaxation time, on HSE06's bands with spin–orbit coupling, as our own script fitted them to its levels and r²SCAN's", "program": "The DFT code and BoltzTraP2 26.3.1", "known_error": "In our only tests with gaps over 1 eV in r²SCAN, on three oxides and TiCoSb, whose gaps reach 2.2 eV, it fell short of all 14 measured coefficients, typically by a third."}, "notes": ["BoltzTraP2 interpolated the bands from 181 k-points that symmetry leaves distinct, and misses further points near the edges by about 4 meV.", "Each mass is that of one parabolic band with as many electrons and the same conductivity or Seebeck coefficient.", "While one sign of carrier conducts, the coefficient depends on how the relaxation time changes with energy, and not on its length. The second set of values has scattering in proportion to the density of states, which in doped crystals missed measurements by more, nearly always falling short, and sometimes had the wrong sign.", "Doping only moves the Fermi level in the static crystal's bands, which is crude at 10²¹ per cm³. Phonon drag and polarons are left out, and whether the crystal can be so doped or so heated isn't calculated.", "The remaining notes are on the crystal's structure and ground state.", "The gap in r²SCAN is typically 20 to 30% too narrow, by our tests."], "structure": {"cell": {"a": 5.811}, "sites": [["Ir", "4a", 0.2531, 0.2531, 0.2531], ["As", "4a", 0.6331, 0.6331, 0.6331], ["S", "4a", 0.8628, 0.8628, 0.8628]], "relaxed_in": "r²SCAN", "starting_structure": "a calculated one from the Materials Project"}, "values": {"net_doping_per_cm3": [1e+18, 1e+19, 1e+20, 1e+21], "seebeck_coefficient_microvolt_per_K": {"300 K": [-433, -240, -94, -71], "600 K": [-578, -383, -217, -140], "900 K": [-705, -508, -324, -191]}, "seebeck_coefficient_with_scattering_by_density_of_states_microvolt_per_K": {"300 K": [-372, -182, -24, 20], "600 K": [-472, -276, -93, 13], "900 K": [-554, -357, -166, -29]}, "conductivity_over_relaxation_time_1e18_per_ohm_m_s": {"300 K": [0.041, 0.4, 3.2, 15], "600 K": [0.028, 0.27, 2.3, 14], "900 K": [0.019, 0.19, 1.8, 14]}, "fermi_level_above_the_conduction_band_bottom_eV": {"300 K": [-0.06, 0.0, 0.1, 0.25], "600 K": [-0.21, -0.09, 0.05, 0.22], "900 K": [-0.4, -0.22, -0.04, 0.18]}, "conductivity_mass_in_electron_masses": {"300 K": [0.69, 0.7, 0.88, 1.9], "600 K": [1.0, 1.0, 1.2, 2.0], "900 K": [1.5, 1.5, 1.6, 2.0]}, "seebeck_mass_in_electron_masses": {"300 K": [0.62, 0.63, 0.72, 2.4], "600 K": [0.96, 0.98, 1.2, 2.8], "900 K": [1.7, 1.7, 1.9, 3.0]}, "highest_power_factor_over_relaxation_time_1e10_W_per_m_K2_s": {"300 K": 7.2, "600 K": 28, "900 K": 50}, "doping_at_that_power_factor_per_cm3": {"300 K": 1e+21, "600 K": 1e+21, "900 K": 1e+21}, "seebeck_coefficient_at_that_power_factor_microvolt_per_K": {"300 K": -71, "600 K": -140, "900 K": -191}, "with_a_coefficient_of_at_least_100_microvolt_per_K": {"highest_power_factor_over_relaxation_time_1e10_W_per_m_K2_s": {"300 K": 2.9}, "doping_at_that_power_factor_per_cm3": {"300 K": 4e+19}, "seebeck_coefficient_at_that_power_factor_microvolt_per_K": {"300 K": -138}}, "gap_of_these_bands_eV": 2.37}, "ground_state": {"method": "r²SCAN", "program": "dft", "energy_above_hull_meV_per_atom": 6, "magnetic_order": "none"}, "notes_on_the_results": {"notes": ["The bands are r²SCAN's, corrected by a fit to HSE06's own levels at 34 k-points. Near the edges the fit misses a point that is left out of it by about 6 meV, on average.", "The bands have a gap of 2.37 eV, against a gap of 1.81 eV in r²SCAN with spin–orbit coupling.", "Within 0.3 eV of their bottom, the conduction bands have minima at Γ (one valley).", "The highest power factor is sought among the dopings of 10¹⁷ to 10²¹ per cm³ that give the coefficient the carriers' own sign, and leave the Fermi level within 0.5 eV of the gap. At 300, 600 and 900 K it is still rising at one of those limits. At 300 K its coefficient is under 100 μV/K in size, so the carriers' own conduction of heat would leave a poor thermoelectric.", "The remaining notes are on the crystal's structure and ground state.", "The crystal lies 6 meV per atom above another structure of this formula, one built by analogy with a form of IrSbS, in space group Pca2_1."]}, "run_times": {"this_property": ["r²SCAN+SOC single point with band energies, 6 runs (12 atoms, 54 k-points): from 6 s (bands at 17 k-points) to 49 s (bands at 68 k-points) on 16 vCPUs, summing to 2.6 min.", "r²SCAN+SOC single point with band energies (12 atoms, 54 k-points, bands at 4 k-points): 27 s on 4 vCPUs (Intel Xeon).", "Gaussian-process model of a hybrid's correction to the bands, 3 runs: 1 to 2 s each on 4 vCPUs (Intel Xeon), summing to 5 s.", "HSE06+SOC single point with band energies, 3 runs (12 atoms, 3×3×3 k-mesh, light settings): from 3.5 min (bands at 9 k-points) to 6.3 min (bands at 12 k-points) on 16 vCPUs (Intel Xeon), summing to 14 min.", "BoltzTraP2, band interpolation and Boltzmann transport (12 atoms, 20 bands, 181 irreducible k-points): 7 s on 4 vCPUs (Intel Xeon).", "BoltzTraP2, band interpolation and search for valleys (12 atoms, 20 bands, 181 irreducible k-points): 3 s on 4 vCPUs (Intel Xeon).", "Together these used 4.4 vCPU-hours."]}}